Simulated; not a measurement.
{"formula": "Ni9Se8", "space_group": "Fm-3m", "property": "plasma frequency and Fermi velocity", "method": {"name": "r²SCAN", "program": "The DFT code and BoltzTraP2 26.3.1", "known_error": "In our tests on 28 metals, its plasma frequencies missed the measured ones by 13% in the median and were mostly too high, most of all in the magnets Fe and FeSn, at 1.7 and 2.6 times the measured."}, "notes": ["BoltzTraP2 interpolated the bands from 73 irreducible k-points. The sums over the Fermi surface are at 300 K, without spin–orbit coupling. The plasma frequency is Drude's, unscreened. All electrons are taken to have one mean free path λ, which isn't calculated. Correlations that make electrons heavier are left out.", "These are the figures of the magnetic order that is given, and can change much with that order.", "The remaining notes are on the crystal's structure and ground state.", "r²SCAN can give a metal moments that are too large, or that the real one lacks, and can choose the wrong order."], "caution": "The crystal's structure or ground state is in some doubt; see the notes after the results.", "structure": {"cell": {"a": 10.485}, "sites": [["Ni", "4a", 0, 0, 0], ["Ni", "32f", 0.3765, 0.3765, 0.3765], ["Se", "8c", 0.25, 0.25, 0.25], ["Se", "24e", 0.2396, 0, 0]], "relaxed_in": "r²SCAN", "starting_structure": "a calculated one from the Open Quantum Materials Database"}, "values": {"plasma_frequency_eV": 2.81, "rms_fermi_velocity_1e5_m_per_s": 2.76, "resistivity_times_mean_free_path_1e-16_ohm_m2": 18.5, "spin_polarisation_of_current_percent": 42}, "ground_state": {"method": "r²SCAN", "program": "dft", "energy_above_hull_meV_per_atom": 22, "magnetic_order": "ferromagnetic"}, "notes_on_the_results": {"notes": ["The mean plasma frequency is 2.36 eV for the majority spin and 1.51 eV for the minority spin, which add in squares. In these sums the two spins have 0.45 and 0.22 states per eV and atom, with root-mean-square velocities of 2.84 and 2.58 × 10⁵ m/s. With one relaxation time, the current's spin polarisation is 42%, in favour of the majority spin.", "The remaining notes are on the crystal's structure and ground state.", "Learned potentials relaxed some other structures of this formula and put them higher, and DFT didn't calculate them, so one may still be lower.", "The Ni ions lie on a symmetry axis and, by a rough count from the net moment, may have their d level partly filled. Uniform strains that split it led to no clearly lower state, but no run started from a Jahn–Teller distortion that alternates from ion to ion. So r²SCAN could have missed a gap that needs such a distortion, or an order of the orbitals or charges."]}, "run_times": {"this_property": ["r²SCAN single point with band energies, 5 runs (17 atoms, 432 k-points, spin-polarised): from 13 s (bands at 20 k-points) to 90 s (bands at 320 k-points) on 16 vCPUs, summing to 3.5 min.", "BoltzTraP2, band interpolation and Boltzmann transport, 3 runs (17 atoms): from 6 s (20 bands, 20 irreducible k-points) to 7 s (21 bands, 35 irreducible k-points) on 4 vCPUs (AMD EPYC), summing to 19 s.", "Together these used 57 vCPU-minutes."]}}